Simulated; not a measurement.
{"formula": "K2RuO3", "space_group": "P6_3/m", "property": "orbital make-up of the electronic states", "method": {"name": "r²SCAN, with Löwdin's projections of the states", "program": "our DFT code", "known_error": "In our tests on 61 crystals, our DFT code and VASP agreed within 0.05 eV on a centre and 1 point on a share nine times in ten, but another choice of orbitals often changes a share by 10 to 60% of itself, and typically moves a centre by 0.1 eV, or by 0.3 for an early metal's d and 0.7 for a metal's p."}, "notes": ["Our DFT code projects the states on free atoms' orbitals, made orthogonal by Löwdin's method, and our own script averages over energy, so counts and shares are approximate.", "A shell's centre is the mean energy of the middle 80% of its filled states, over all its element's atoms, and its marks are the means around their 10% and 90% points. Its count includes its share of the bonds, so a formally empty shell has one too.", "What a shell has below the lowest energy that is counted, as in the 2s bands of N, O and F, is left out, so its count can be short.", "Energies are from the valence-band top, and states are counted down to −12 eV, or −17 for K 3p. A shell may have gaps between its marks, so its centre is a mean and needn't be a level. Weight in a distant band can pull a mark far out, and the centre too.", "The shares of the highest filled and the lowest empty state are means over any states that are degenerate with them. Those within 0.3 eV can differ, since a flatter band nearby can outweigh that state.", "The rest of the states lies in shells that aren't named, such as most elements' outer s, or in no orbital, as between the atoms. Most metals' empty p shells aren't projected on, so their neighbours' counts and shares take in part of that weight.", "The remaining notes are on the crystal's structure and ground state.", "r²SCAN can choose the wrong magnetic order, or give one to a crystal that really has none."], "caution": "The crystal's structure or ground state is in some doubt; see the notes after the results.", "structure": {"cell": {"a": 6.381, "c": 7.197}, "sites": [["K", "2b", 0, 0, 0], ["K", "2c", "1/3", "2/3", 0.25], ["Ru", "2d", "2/3", "1/3", 0.25], ["O", "6h", 0.3595, 0.1016, 0.25]], "relaxed_in": "r²SCAN", "starting_structure": "a calculated one from the Open Quantum Materials Database"}, "values": {"filled_shells": {"K 3p": {"electrons_per_atom": 6.0, "centre_eV": -13.04, "lower_mark_eV": -13.4, "upper_mark_eV": -12.7}, "Ru 4d": {"electrons_per_atom": 5.9, "centre_eV": -3.36, "lower_mark_eV": -5.8, "upper_mark_eV": -0.1}, "O 2p": {"electrons_per_atom": 4.9, "centre_eV": -3.49, "lower_mark_eV": -5.5, "upper_mark_eV": -1.6}}, "shares_within_0.3_eV_of_the_valence_band_top_percent": {"Ru 4d": 51, "O 2p": 47, "the rest": 3}, "shares_within_0.3_eV_of_the_conduction_band_bottom_percent": {"Ru 4d": 61, "O 2p": 36, "the rest": 3}, "shares_of_the_highest_filled_state_percent": {"Ru 4d": 51, "O 2p": 46, "the rest": 3}, "shares_of_the_lowest_empty_state_percent": {"Ru 4d": 62, "O 2p": 35, "the rest": 4}}, "ground_state": {"method": "r²SCAN", "program": "our DFT code", "energy_above_hull_meV_per_atom": 21, "magnetic_order": "antiferromagnetic"}, "notes_on_the_results": {"notes": ["The highest energy at which K 3p holds most of the states is −12.54 eV, and the next band begins 6.50 eV above that.", "The remaining notes are on the crystal's structure and ground state.", "The crystal's relaxation began in space group P-3 with 12 atoms in the primitive cell, and ended within 0.03 Å of the higher symmetry of space group P6_3/m.", "Without a U, the gap in r²SCAN of a compound with moments on an open d shell can be several times too narrow.", "The ground state leaves out spin–orbit coupling, which is strong on Ru, and can change or remove the moments, and with them the order and any gap."]}, "run_times": {"this_property": ["Our DFT code, r²SCAN single point with density of states (12 atoms, 100 k-points, 800-point k-mesh for the density of states, spin-polarised): 3.1 min on 16 vCPUs (Intel Xeon)."]}}